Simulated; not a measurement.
{"formula": "Fe3Ni2", "space_group": "Pmna", "property": "magnetocrystalline anisotropy and orbital moments", "method": {"name": "r²SCAN with spin–orbit coupling, in the projected form, by second variation, summed by tetrahedra, without the spins' canting", "program": "dft", "known_error": "On 20 ferromagnetic metals in our tests, given their measured structures and orders, it had the measured easy direction for 16 and the anisotropy constant within a factor of two for 10, but another order can reverse its sign. r²SCAN has no unique form for spins that can tilt. On 60 random magnets with small cells, in the DFT code but with smearing, older PAW data and coarser k-meshes, the spin–orbit part in its multicollinear form, which we trust less, differed from the projected form's by a median of 21%, and had the other sign for 6."}, "notes": ["The anisotropy field is 2K/M, the magnetic hardness is √(K/μ₀M²), and the bound on the energy product is for a coercivity as large as that field.", "The anisotropy is for 0 K, and includes the dipolar energy. We haven't tested the orbital moments against measurements.", "An element's sites are numbered as they come in the structure.", "The remaining notes are on the crystal's structure and ground state.", "r²SCAN puts the magnetic metals Cr, Fe and Co too low in energy beside many of their compounds, so one that has been made can seem unstable, most of all where that element is among its competing phases.", "r²SCAN can give a metal moments that are too large, or that the real one lacks, and can choose the wrong order."], "caution": "The crystal's structure or ground state is in some doubt; see the notes after the results.", "structure": {"cell": {"a": 4.078, "b": 2.461, "c": 11.358}, "sites": [["Fe", "2a", 0, 0, 0], ["Fe", "4h", 0, 0.2977, 0.393], ["Ni", "4h", 0, 0.2768, 0.8055]], "relaxed_in": "r²SCAN", "starting_structure": "a calculated one from the Alexandria database"}, "values": {"anisotropy_constant_MJ_per_m3": 0.32, "anisotropy_energy_meV_per_magnetic_atom": 0.023, "easy_axis": "a", "hard_axis": "c", "direction_is_clear_of_the_k_point_error": true, "anisotropy_field_T": 0.4, "magnetic_hardness_parameter": 0.32, "bound_on_the_energy_product_kJ_per_m3": 511, "spin_magnetisation_T": 1.99, "orbital_moments_μB": {"spins along a": {"Fe1": 0.044, "Fe2": 0.055, "Ni": 0.051}, "spins along b": {"Fe1": 0.044, "Fe2": 0.051, "Ni": 0.055}}}, "measured": ["Measured on Ni0.4Fe0.6 (alloy, Fm-3m): magnetic anisotropy constant 0.001 MJ/m³ (single crystal, 298 K, nominal composition).", "Measured on Fe0.6Ni0.4 (alloy, L1_0, P4/mmm): saturation magnetisation 1.847 T (film, partially ordered, alternate monolayer deposition)."], "ground_state": {"method": "r²SCAN", "program": "dft", "energy_above_hull_meV_per_atom": 77, "magnetic_order": "ferromagnetic"}, "notes_on_the_results": {"notes": ["Spin–orbit coupling is added to the collinear state by second variation. In r²SCAN the spin moments within atomic spheres are Fe1 2.82, Fe2 2.93, Ni 0.83 μB. The magnetic atoms are taken to be those of Fe1, Fe2 and Ni.", "The easiest direction is a. Spins along b cost 0.0228 meV per magnetic atom more, and along c, the hardest, 0.0676. The barrier between the first two is K = 0.321 MJ/m³, to within about 0.016 from the k-points and how they are summed.", "In meV per magnetic atom, the energy along b less that along a is made of +0.0285 from spin–orbit coupling in second variation with smearing, +0.0002 from removing the smearing and −0.0058 from the dipolar fields between the atoms (without a sample's shape). Half the change in each element's spin–orbit energy is Fe +0.0519, Ni −0.0230. That splits what two elements cause together equally between them, and would add up to the first part if second order were exact.", "Orbital moments are means over a site's atoms, projected on orthogonalised (Löwdin) atomic orbitals, in second variation, and positive where parallel to the atom's spin.", "The dipolar part is summed over the spin density of the run without spin–orbit coupling. It leaves out each atom's field on itself, taking an atom to be all the points that lie nearest to it. With touching spheres as the atoms, it would be −0.0059 meV per magnetic atom, in place of −0.0058.", "In its projected form, r²SCAN sees the spin density only along the direction that is being tested, so a tilt of the spins away from that direction has no exchange field. Symmetry lets the spins cant when they lie along some of these directions. The projected form leaves out the energy of that canting, which can exceed the whole anisotropy, and reverse its sign.", "The finest k-mesh has 3,360 points. The directions' energies are summed on it by tetrahedra, which have no smearing but converge more slowly with the k-mesh. The density, the spin and orbital moments and the elements' shares have a Gaussian smearing of 0.1 eV. The PAW data and the cutoff, of 561 eV, are the defaults of the DFT code.", "The remaining notes are on the crystal's structure and ground state.", "Another structure of this formula, one from the Materials Project in space group P4/mmm, lies 59 meV per atom below the crystal."]}, "run_times": {"this_property": ["r²SCAN single point (10 atoms, 420 k-points, spin-polarised): 27 s on 8 vCPUs (Intel Xeon).", "NumPy and SciPy, dipolar sum over the spin density: 4 s on 8 vCPUs (Intel Xeon).", "r²SCAN single point with force-theorem magnetic anisotropy, continued from the converged state (10 atoms, 420 k-points, 3,360-point k-mesh for the non-self-consistent bands, spin-polarised): 4.8 min on 8 vCPUs (Intel Xeon).", "Together these used 42 vCPU-minutes."]}}